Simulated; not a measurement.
{"material": "amorphous SiO₂/largely crystalline HfO₂ with an oxide layer of 50% Al and 50% Ca", "family": "dipole layers between amorphous silica and largely crystalline hafnia", "design": {"dopant": "Ca", "codopant": "Al", "share": 50}, "added_cations_1e14_per_cm2": {"Al": 3.63, "Ca": 3.63}, "method": "Learned potentials made this structure. NEP89 quenched the two films, and PET-MAD relaxed them, and then, with every mass set to 25 u, melted the middle of the stack at 5000 K, held it at 3200 K for 4.5 ps, cooled it to 1400 K in 9 ps and then to 100 K, and relaxed it. r²SCAN at 500 eV (PAW, Γ point, dipole correction) then relaxed it for up to 12 steps, towards 0.12 eV/Å. Atoms tagged 0 stayed where the potentials put them, and those tagged 2 moved as one body. The undoped stacks' and crystalline oxides' values were calculated beforehand in the DFT code, with the same PAW files. A threshold shift is the vacuum step of a blank, which is the same stack with a layer of HfO₂, less this stack's.", "check_against_measurements": "This method missed its check: for six elements, differences between mean shifts were 0.32 V off, where 0.25 was allowed and predicting no change gives 0.44. That supports a large change's direction, and not its size. The other quantities are unchecked. Measured with Al alone, in other stacks: +40 mV for each 10¹⁴/cm² (Suarez-Segovia et al., IEEE Electron Device Letters), and +0.12 V for 0.56 nm of its oxide (Zheng et al., IEEE Transactions on Electron Devices, 2022). No measured shift was compared for Ca.", "limits": "There is no silicon channel, gate metal or fixed charge, and the layer was put at the interface by hand. The potentials have no explicit long-range electrostatics. PET-MAD's energies favour large dipoles more than r²SCAN's do, so it probably exaggerates differences between layers. The slab's free faces can set its gap. The melt's height is fixed by an assumed volume for each oxide, which the added thickness mostly repeats.", "note": "This is one small glass. Its step scatters from glass to glass by 0.6 to 1.2 V, depending on the layer, so only the mean of many is a prediction. A state's shares are as the DFT code divides it among the atoms, and another division would give other shares.", "zero_of_the_shifts": "The blank only adds HfO₂ to HfO₂, which should shift nothing, yet its vacuum step lies 0.26 ± 0.05 V from that of the stack with no layer, for an unknown cause. So the zero of these shifts is unsure by about that much, and those from the blank were mostly more negative than the measured ones.", "threshold_shift_of_all_cells_V": {"mean": -0.407, "standard_error": 0.08, "cells": 128, "mean_from_the_stack_with_no_layer": -0.143}, "r2SCAN": {"vacuum_step_hafnia_less_silica_eV": -0.552, "slab_gap_eV": 4.378, "highest_filled_state_shares": {"O": 0.96, "Si": 0.0, "Hf": 0.04, "Al": 0.0, "Ca": 0.0}, "lowest_empty_state_shares": {"O": 0.6, "Si": 0.09, "Hf": 0.21, "Al": 0.03, "Ca": 0.06}, "threshold_shift_V": -0.55, "largest_force_left_eV_per_angstrom": 0.09, "dopants": {"Al": {"effective_coordination_number": 4.32, "oxygen_bond_angstrom": 1.793, "share_of_its_oxygens_on_Si": 0.33, "share_of_its_oxygens_on_Hf": 0.67}, "Ca": {"effective_coordination_number": 4.88, "oxygen_bond_angstrom": 2.359, "share_of_its_oxygens_on_Si": 0.7, "share_of_its_oxygens_on_Hf": 0.7}}, "Si_O_Si_bridges": 39, "oxygens_on_one_Si": 18, "O_O_bonds": 0}, "structure_from_the_learned_potentials": {"cell_angstrom": [10.5, 10.5, 29.0], "elements": "O Si O Si O O Si Si O Si O Si O O O O Si O O O O Si Si O O O Si O O O O O Si O O O O Si O O O O Si O O Si Si Si O O O Si O O Si O O O O O O Si Si O O O O O Si Si Si Si O O O O O Hf O Hf O Hf O O O O Hf O O O Hf O O O Hf Hf O O O O O Hf O O O Hf O O O O O Hf Hf Hf Hf Hf Hf O O Hf O O O O Hf Hf O Hf O O Hf O Hf O O O O Hf Hf Hf O O O O O Al Ca Ca Ca O O Al O O Al Al O O Ca O O O", "tags": "110001111000001110101000011001101010100010010100000011001001111111111100121211121111221212211211111221221222122112122122212212122222111122121211111111111111111111", "positions_angstrom": [[0.996, 2.771, 15.11], [9.992, 10.283, 11.213], [5.775, 4.204, 5.76], [0.482, 7.724, 6.404], [7.397, 4.171, 7.77], [2.946, 3.695, 10.225], [6.672, 1.286, 10.762], [3.562, 9.722, 14.69], [8.64, 9.738, 11.959], [7.151, 4.893, 6.324], [1.87, 5.605, 8.639], [2.647, 4.184, 8.649], [4.549, 8.046, 6.662], [10.038, 4.964, 7.635], [6.873, 2.589, 9.836], [10.375, 6.245, 10.208], [5.818, 7.059, 10.106], [0.224, 9.252, 5.859], [7.274, 7.823, 10.117], [6.677, 8.81, 7.774], [0.414, 10.451, 12.538], [1.114, 0.074, 6.312], [10.056, 5.0, 6.004], [2.691, 8.866, 8.565], [0.391, 0.531, 7.68], [0.065, 8.968, 10.4], [5.764, 5.192, 12.639], [0.072, 7.45, 7.979], [1.223, 1.496, 5.531], [2.126, 7.577, 10.928], [1.62, 4.584, 12.368], [8.544, 4.627, 5.5], [3.069, 8.71, 10.133], [0.797, 4.043, 5.524], [4.182, 4.675, 12.55], [3.434, 2.932, 5.815], [6.926, 10.412, 9.927], [5.918, 7.465, 7.293], [4.088, 4.281, 7.914], [10.306, 6.548, 5.522], [2.248, 0.233, 14.934], [8.363, 1.619, 7.865], [0.286, 5.98, 8.66], [8.87, 2.858, 14.119], [2.669, 10.062, 6.365], [7.444, 2.576, 13.42], [9.507, 0.617, 8.488], [7.537, 9.067, 9.12], [5.611, 6.534, 8.585], [2.092, 7.518, 6.352], [8.942, 9.605, 8.592], [4.738, 3.371, 6.718], [8.46, 6.38, 15.17], [9.832, 0.964, 10.077], [7.131, 2.637, 8.255], [1.788, 3.089, 7.777], [9.542, 4.322, 16.41], [5.706, 2.26, 7.488], [6.842, 6.506, 6.356], [6.771, 3.972, 12.893], [4.58, 8.082, 10.436], [9.109, 5.871, 16.583], [7.06, 7.236, 14.811], [5.956, 5.881, 11.184], [10.425, 6.6, 17.258], [2.887, 10.182, 10.702], [7.605, 1.602, 12.088], [2.878, 2.217, 12.574], [2.895, 3.795, 11.867], [0.447, 7.555, 11.04], [1.808, 2.898, 6.14], [3.081, 8.616, 6.999], [1.976, 0.002, 19.758], [2.021, 8.955, 23.496], [9.124, 0.23, 19.811], [5.521, 8.952, 23.492], [5.428, 0.256, 19.915], [0.352, 1.278, 19.168], [1.472, 5.818, 14.874], [3.772, 2.555, 23.059], [6.468, 1.712, 14.375], [3.704, 1.436, 19.281], [4.882, 10.212, 15.513], [3.173, 8.161, 14.906], [3.774, 4.025, 21.668], [7.273, 4.023, 21.677], [5.515, 1.956, 16.28], [2.03, 6.512, 23.441], [1.956, 5.282, 19.874], [0.271, 4.028, 21.68], [7.27, 2.55, 23.063], [5.223, 1.164, 11.428], [1.666, 9.023, 17.17], [9.02, 6.511, 23.448], [7.999, 3.832, 18.25], [3.604, 6.384, 19.292], [6.92, 2.685, 19.325], [2.903, 5.926, 17.399], [3.784, 2.6, 15.339], [2.025, 3.703, 23.488], [7.275, 1.298, 21.477], [7.246, 0.769, 19.303], [3.779, 6.553, 21.482], [0.264, 1.302, 21.482], [1.901, 7.782, 19.448], [5.524, 5.142, 21.965], [0.269, 9.273, 21.683], [7.274, 6.551, 21.486], [4.131, 8.138, 18.418], [3.77, 9.273, 21.676], [9.019, 3.702, 23.496], [0.27, 6.615, 19.434], [5.492, 9.19, 17.344], [3.772, 7.804, 23.069], [1.779, 7.158, 16.223], [0.271, 7.806, 23.076], [9.021, 5.143, 21.972], [1.936, 2.496, 19.005], [5.522, 1.259, 23.428], [7.271, 7.803, 23.073], [3.77, 1.298, 21.477], [7.848, 5.92, 17.634], [7.273, 9.27, 21.678], [5.523, 6.509, 23.442], [9.71, 9.179, 13.682], [0.27, 2.555, 23.066], [6.995, 3.225, 16.603], [5.522, 10.387, 21.959], [0.273, 6.554, 21.491], [9.019, 8.954, 23.5], [2.02, 10.39, 21.965], [5.519, 3.701, 23.489], [7.456, 6.965, 19.418], [3.768, 0.003, 17.912], [9.006, 5.131, 19.758], [9.362, 2.371, 18.083], [2.019, 1.263, 23.433], [9.02, 10.39, 21.966], [9.775, 2.162, 15.944], [2.024, 5.144, 21.966], [6.559, 0.511, 17.37], [9.017, 1.26, 23.44], [0.544, 0.887, 17.169], [5.55, 5.801, 19.688], [6.848, 8.699, 18.719], [0.799, 10.054, 16.01], [6.397, 10.207, 13.287], [10.424, 4.65, 13.849], [2.512, 6.649, 13.132], [6.19, 7.764, 16.048], [0.426, 8.5, 15.127], [2.439, 1.992, 14.444], [9.748, 0.272, 15.117], [4.014, 10.034, 13.158], [2.633, 9.216, 18.617], [3.632, 0.672, 11.866], [9.23, 7.784, 19.63], [7.712, 8.519, 14.047], [2.585, 3.696, 17.077], [6.076, 6.326, 13.789], [4.474, 2.659, 17.933], [0.083, 7.44, 12.607]]}, "structure_after_r2SCAN": {"cell_angstrom": [10.5, 10.5, 29.0], "elements": "O Si O Si O O Si Si O Si O Si O O O O Si O O O O Si Si O O O Si O O O O O Si O O O O Si O O O O Si O O Si Si Si O O O Si O O Si O O O O O O Si Si O O O O O Si Si Si Si O O O O O Hf O Hf O Hf O O O O Hf O O O Hf O O O Hf Hf O O O O O Hf O O O Hf O O O O O Hf Hf Hf Hf Hf Hf O O Hf O O O O Hf Hf O Hf O O Hf O Hf O O O O Hf Hf Hf O O O O O Al Ca Ca Ca O O Al O O Al Al O O Ca O O O", "tags": "110001111000001110101000011001101010100010010100000011001001111111111100121211121111221212211211111221221222122112122122212212122222111122121211111111111111111111", "positions_angstrom": [[0.919, 2.672, 15.013], [9.986, 10.253, 11.181], [5.775, 4.204, 5.76], [0.482, 7.724, 6.404], [7.397, 4.171, 7.77], [2.936, 3.652, 10.196], [6.62, 1.264, 10.731], [3.501, 9.626, 14.598], [8.625, 9.662, 11.861], [7.151, 4.893, 6.324], [1.87, 5.605, 8.639], [2.647, 4.184, 8.649], [4.549, 8.046, 6.662], [10.038, 4.964, 7.635], [6.874, 2.582, 9.832], [10.352, 6.235, 10.194], [5.813, 7.058, 10.103], [0.224, 9.252, 5.859], [7.271, 7.813, 10.106], [6.677, 8.81, 7.774], [0.367, 10.429, 12.527], [1.114, 0.074, 6.312], [10.056, 5.0, 6.004], [2.691, 8.866, 8.565], [0.391, 0.531, 7.68], [0.109, 8.967, 10.355], [5.717, 5.126, 12.589], [0.072, 7.45, 7.979], [1.223, 1.496, 5.531], [2.127, 7.536, 10.888], [1.573, 4.524, 12.304], [8.544, 4.627, 5.5], [3.063, 8.692, 10.129], [0.797, 4.043, 5.524], [4.14, 4.608, 12.506], [3.434, 2.932, 5.815], [6.886, 10.408, 9.881], [5.918, 7.465, 7.293], [4.088, 4.281, 7.914], [10.306, 6.548, 5.522], [2.193, 0.133, 14.853], [8.363, 1.619, 7.865], [0.286, 5.98, 8.66], [8.79, 2.773, 14.076], [2.669, 10.062, 6.365], [7.365, 2.508, 13.382], [9.507, 0.617, 8.488], [7.537, 9.067, 9.12], [5.611, 6.534, 8.585], [2.092, 7.518, 6.352], [8.942, 9.605, 8.592], [4.738, 3.371, 6.718], [8.411, 6.283, 15.084], [9.835, 0.961, 10.069], [7.131, 2.637, 8.255], [1.788, 3.089, 7.777], [9.476, 4.204, 16.335], [5.706, 2.26, 7.488], [6.842, 6.506, 6.356], [6.724, 3.901, 12.81], [4.584, 8.094, 10.43], [9.043, 5.754, 16.498], [7.016, 7.148, 14.742], [5.913, 5.858, 11.156], [10.366, 6.479, 17.156], [2.827, 10.16, 10.677], [7.539, 1.513, 12.069], [2.824, 2.165, 12.537], [2.852, 3.732, 11.834], [0.448, 7.547, 11.002], [1.808, 2.898, 6.14], [3.081, 8.616, 6.999], [1.906, -0.16, 19.642], [1.953, 8.766, 23.371], [9.059, 0.062, 19.688], [5.453, 8.764, 23.367], [5.351, 0.083, 19.779], [0.27, 1.131, 19.078], [1.397, 5.731, 14.779], [3.704, 2.366, 22.933], [6.367, 1.656, 14.32], [3.62, 1.288, 19.193], [4.827, 10.083, 15.42], [3.102, 8.066, 14.795], [3.706, 3.836, 21.542], [7.205, 3.834, 21.551], [5.433, 1.902, 16.24], [1.962, 6.323, 23.315], [1.894, 5.122, 19.729], [0.202, 3.838, 21.554], [7.202, 2.362, 22.937], [5.148, 1.175, 11.342], [1.609, 8.907, 17.069], [8.952, 6.322, 23.322], [7.922, 3.71, 18.179], [3.547, 6.244, 19.17], [6.851, 2.525, 19.207], [2.854, 5.794, 17.276], [3.697, 2.507, 15.284], [1.956, 3.514, 23.363], [7.207, 1.109, 21.351], [7.179, 0.606, 19.195], [3.711, 6.364, 21.357], [0.195, 1.112, 21.356], [1.84, 7.628, 19.322], [5.456, 4.953, 21.839], [0.2, 9.084, 21.557], [7.206, 6.362, 21.36], [4.084, 8.014, 18.331], [3.702, 9.084, 21.55], [8.951, 3.513, 23.371], [0.208, 6.456, 19.325], [5.427, 9.1, 17.265], [3.704, 7.615, 22.944], [1.714, 7.046, 16.143], [0.203, 7.617, 22.95], [8.953, 4.954, 21.847], [1.85, 2.345, 18.958], [5.454, 1.07, 23.303], [7.203, 7.614, 22.947], [3.702, 1.109, 21.351], [7.786, 5.82, 17.543], [7.205, 9.081, 21.552], [5.454, 6.32, 23.316], [9.652, 9.101, 13.626], [0.201, 2.366, 22.941], [6.876, 3.2, 16.521], [5.454, 10.198, 21.834], [0.205, 6.365, 21.365], [8.951, 8.765, 23.375], [1.951, 10.201, 21.84], [5.45, 3.512, 23.364], [7.376, 6.864, 19.309], [3.692, -0.115, 17.797], [8.955, 4.96, 19.643], [9.284, 2.238, 17.985], [1.951, 1.074, 23.308], [8.951, 10.201, 21.84], [9.716, 2.048, 15.878], [1.956, 4.954, 21.841], [6.487, 0.42, 17.252], [8.949, 1.071, 23.314], [0.504, 0.784, 17.068], [5.496, 5.649, 19.551], [6.816, 8.618, 18.614], [0.747, 9.948, 15.92], [6.333, 10.14, 13.274], [10.371, 4.528, 13.782], [2.46, 6.563, 13.07], [6.155, 7.676, 15.979], [0.351, 8.402, 15.052], [2.365, 1.894, 14.389], [9.66, 0.165, 15.048], [3.974, 9.973, 13.079], [2.576, 9.075, 18.511], [3.59, 0.643, 11.824], [9.161, 7.614, 19.545], [7.655, 8.425, 13.956], [2.477, 3.567, 17.041], [6.02, 6.24, 13.747], [4.368, 2.56, 17.882], [0.077, 7.417, 12.556]]}, "run_times": ["melt and quench of 2 cells with the learned potential PET-MAD, 64 runs (162 atoms): 1,917 to 4,628 s each on 4 vCPUs (AMD EPYC, Intel Xeon).", "r²SCAN relaxation, 128 runs (162 atoms): 103 to 1,247 s each on 16 vCPUs (AMD EPYC, Intel Xeon).", "HSE06 single point, 4 runs (162 atoms): 404 to 486 s each on 16 vCPUs (AMD EPYC)."]}